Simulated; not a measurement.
{"formula": "CaLa4Co", "space_group": "P2_1/m", "property": "Bader charges", "method": {"name": "r²SCAN, with Bader's analysis of the density", "program": "our DFT code", "known_error": "In our tests on over 100 crystals, our DFT code's and VASP's mean charges of an element differed by 0.01 e in the median, and by about 0.3 e at most, in perchlorates, where our DFT code's match a calculation with all the electrons."}, "notes": ["Sites are numbered by element in the order of the structure's list, and are given only where an element's atoms differ by 0.05 e or more.", "A Bader charge is not an oxidation state: in a salt it's usually smaller, and in an alloy it also counts how the atoms share the space.", "Our own script averages the atoms' charges, and gives any maximum of the density on a bond between two like atoms of a non-metal or metalloid to those atoms.", "Electrons between the atoms, as in an electride, count as an atom's unless the density has a maximum there.", "The remaining notes are on the crystal's structure and ground state.", "r²SCAN puts the magnetic metals Cr, Fe and Co too low in energy beside many of their compounds, so one that has been made can seem unstable, most of all where that element is among its competing phases."], "values": {"mean_charges_e": {"Ca": 0.86, "La": 0.2, "Co": -1.66}, "charges_of_unlike_sites_e": {"La1": 0.28, "La2": -0.13, "La3": 0.33}, "mean_basin_volumes_Å3": {"Ca": 25.6, "La": 39.4, "Co": 24.5}}, "structure": {"cell": {"a": 6.188, "b": 7.31, "c": 9.438, "beta": 103.15}, "sites": [["Ca", "2e", 0.205, 0.25, 0.4391], ["La", "2e", 0.0946, 0.25, 0.0448], ["La", "2e", 0.7876, 0.25, 0.689], ["La", "4f", 0.3755, 0.511, 0.8069], ["Co", "2e", 0.6541, 0.25, 0.9606]], "relaxed_in": "r²SCAN", "starting_structure": "a calculated one from the Alexandria database"}, "ground_state": {"method": "r²SCAN", "program": "our DFT code", "energy_above_hull_meV_per_atom": 86, "magnetic_order": "none"}, "run_times": {"this_property": ["Our DFT code, r²SCAN single point with Bader charges (12 atoms, 216 k-points): 28 s on 16 vCPUs (AMD EPYC)."]}}